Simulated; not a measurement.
{"formula": "SrNiZn", "space_group": "C2/m", "property": "electric field gradients and quadrupole couplings", "method": {"name": "r²SCAN", "program": "our DFT code", "known_error": "In our tests on 74 crystals, 83 quadrupole couplings of various elements lay typically 10% from the measured ones, and within 25% four times in five, though small ones can be far off."}, "notes": ["The gradients are for atoms at rest. Vzz is the tensor's principal value of largest size. A coupling is the size of eQVzz/h, for the isotope's tabulated quadrupole moment Q (Stone, IAEA, INDC(NDS)-0833, 2021).", "The gradient at Ni is less sure than the known error says. In our repeats of gradients over 0.3 × 10²¹ V/m² that passed our other checks, our DFT code's and VASP's sizes differed by over a quarter at 17 of 48 sites of Ni and 12 of 44 of Ir, against 4% of all others."], "caution": "Some of these results are doubtful; see the notes after them.", "values": {"sites": {"Sr": {"Vzz_1e21_V_per_m2": 4.13, "asymmetry": 0.45, "isotope": "87Sr", "quadrupole_coupling_size_MHz": 30.4, "highest_NQR_line_MHz": 4.99}, "Ni": {"Vzz_1e21_V_per_m2": 1.01, "asymmetry": 0.7, "isotope": "61Ni", "quadrupole_coupling_size_MHz": 3.95, "highest_NQR_line_MHz": 2.13}, "Zn": {"Vzz_1e21_V_per_m2": 4.3, "asymmetry": 0.14, "Vzz_axis": "at 69° to its shortest bond (to Ni)", "isotope": "67Zn", "quadrupole_coupling_size_MHz": 12.7, "highest_NQR_line_MHz": 3.79}}}, "structure": {"cell": {"a": 11.263, "b": 4.078, "c": 7.168, "beta": 128.41}, "sites": [["Sr", "4i", 0.0701, 0, 0.3059], ["Ni", "4i", 0.3716, 0, 0.3198], ["Zn", "4i", 0.274, 0, 0.9006]], "relaxed_in": "r²SCAN", "starting_structure": "a calculated one, made by putting other elements into a structure from the Materials Project or the Crystallography Open Database and relaxing it with the learned potential PET-OMat"}, "ground_state": {"method": "r²SCAN", "program": "our DFT code", "energy_above_hull_meV_per_atom": 51, "magnetic_order": "none"}, "notes_on_the_results": {"notes": ["At Sr and Ni, a coarser mesh of k-points may change the gradient by up to a quarter, or by 0.04 × 10²¹ V/m² where it is small."]}, "run_times": {"this_property": ["Our DFT code, r²SCAN single point with electric field gradients, 2 runs (6 atoms): 15 s (1,536 k-points) and 35 s (3,200 k-points) on 16 vCPUs (AMD EPYC)."]}}